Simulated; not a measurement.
{"subject": "Diffusion of Sn in place of Si, with one Si vacancy, along the Σ5 (310)[001] symmetric tilt boundary of NiSi2 (fluorite)", "series": ["Vacancies, alone or with a guest, diffusing along the Σ5 (310)[001] symmetric tilt boundary of NiSi2 (fluorite), in which the moving element changes", "Diffusion of Sn in place of Si, with one Si vacancy, along grain boundaries of NiSi2 (fluorite), in which the boundary changes"], "method": "Plane-wave PAW r²SCAN, at a cutoff of 480 eV, with no spin–orbit coupling, zero-point energy, tunnelling or entropy. The periodic cell has 168 sites and one defect, 10.1 Å from its images. Its size is fixed, as are the atoms at its second boundary, 12.3 Å away. The perfect crystal's cell has 96 sites, and meshes that are about as dense. A learned potential proposed the defect's forms and the hops between them, some of several atoms at once, within about 4.5 Å of the boundary. An optimiser of ours then relaxed on r²SCAN's forces the forms that might be lowest, and the forms and saddles of the lowest routes, aiming at 0.03 eV/Å, on 4 k-points and with a Gaussian smearing of 0.25 eV. Those runs had no spin. It passed by those of the host's hops that the potential, corrected by the case's DFT results, put about 0.3 eV or more under their route's top. For some lesser hop it found only a path that stays under the route's top, and no saddle. Hops in which atoms pass from site to site in a ring round the cell, or that take an antisite about half its width from the rest of the defect, were left out. Each relaxed hop was traced from end to end, in steps that move no atom by more than about 1 Å, so a short one may have no points but its ends and its top. No frequencies were calculated. Each energy is a single point on 28 k-points, with a search for lower electronic states, extrapolated from a smearing of 0.15 eV. There the program solves a few k-points and interpolates to the rest, and the search's trials take a coarser mesh. The other methods are such single points on r²SCAN's deciding structures, on 28 k-points, scaled to their own volume of NiSi2: PBEsol (360 eV, lengths × 1.0007) and RPBE (360 eV, lengths × 1.0174). Lengths, charges and moments are r²SCAN's. A route is a chain of hops that carries Sn on without end, at least partly along the named direction, and its migration barrier is its highest point over that defect's lowest form. A guest and its vacancy or extra atom travel together, within about half the cell's width, so routes on which they part are left out. Of the host's atoms only Si was sent from site to site, so forms and routes with antisites weren't sought, though any that turned up count. They could raise or lower the barrier. Each migration barrier counts from the lowest state in its own cell, so where the boundary binds the mover it can have a higher one than the crystal and still carry more.", "known_errors": "In random cases without a gap, a second search, twice as hard and on another potential, changed the easiest direction's value by 0.03 eV on average (2% of the mean value), and by over 0.1 eV in 4 of 32, and the other direction's by 0.02 eV on average (1% of the mean value), and by over 0.1 eV in 3 of 32. In tests, mostly of metals' grain boundaries, a new search in a cell of about twice the area changed the easiest direction's value by 0.15 eV on average (8% of the mean value), and by over 0.1 eV in 7 of 12, and the other direction's by 0.13 eV on average (6% of the mean value), and by over 0.1 eV in 3 of 11. One ordered boundary or interface at 0 K isn't a real one, which is more disordered and has many routes. ", "lab_check": "Too few measurements could be compared to pass or fail our migration barriers in conducting compounds. The mean error of r²SCAN was 1.56 eV for 3 loosely measured activation energies of guests in films of TiN (205% of their size, with all of ours too high). Such measurements disagree widely, and a film may have open gaps between its grains.", "clean_boundary": {"method": "r²SCAN", "crystal": "fluorite", "sigma": 5, "disorientation_deg": 36.87, "energy_J_m2": 0.841, "excess_volume_A": 0.36, "roomiest_hole_radius_A": 2.58, "roomiest_hole_radius_in_the_bulk_A": 2.33, "repeat_in_coincidence_cells": 1, "found_by": "A search of 4,698 trials on interatomic potentials, ranked by the learned PET-MAD, varied the grains' slide, the boundary's number of atoms and its repeat, at the crystal's composition. r²SCAN relaxed the lowest candidates, and this is the lowest of those that ended soundly, or the simplest that ties with it."}, "doubts": ["At the boundary a lone Si vacancy's lowest form has antisites in r²SCAN. Those weren't sought systematically beside the guest, so the pair may be only metastable, and its values don't compare with that vacancy's.", "Some of these results are doubtful; see the notes after them."], "in_the_perfect_crystal": [{"defect": "Sn in place of Si, with one Si vacancy", "searched": {"PET-MAD": {"starts": 101, "forms": 7, "paths": 9}, "r²SCAN": {"forms": 2, "paths": 2}}, "forms": [{"form": "A", "Sn": {"neighbours_A": {"Ni": [2.42, 2.42, 2.56, 2.56], "Si": [2.77, 2.77, 2.77, 2.77, 2.98]}, "next_atom_beyond_those_A": 3.58, "Voronoi_volume_A3": 17.6, "from_the_nearest_Si_site_A": 0.27, "Bader_charge_e": 0.59}, "emptiest_Si_site_before_it_was_emptied": {"neighbours_A": {"Ni": [2.33, 2.33, 2.33, 2.33], "Si": [2.69, 2.69, 2.69, 2.69, 2.69, 2.69]}, "next_atom_beyond_those_A": 3.81, "Voronoi_volume_A3": 14.0}, "nearest_atom_to_that_site_now_A": 2.41, "Sn_to_that_A": 2.42, "over_the_lowest_form_eV": {"r²SCAN": 0.0}}, {"form": "B", "Sn": {"neighbours_A": {"Ni": [2.43, 2.46, 2.46, 2.48], "Si": [2.76, 2.76, 2.76, 2.77, 2.77, 2.77]}, "next_atom_beyond_those_A": 3.82, "Voronoi_volume_A3": 15.6, "from_the_nearest_Si_site_A": 0.02, "Bader_charge_e": 0.59}, "emptiest_Si_site_before_it_was_emptied": {"neighbours_A": {"Ni": [2.33, 2.33, 2.33, 2.33], "Si": [2.69, 2.69, 2.69, 2.69, 2.69, 2.69]}, "next_atom_beyond_those_A": 3.81, "Voronoi_volume_A3": 14.0}, "nearest_atom_to_that_site_now_A": 2.4, "Sn_to_that_A": 3.79, "over_the_lowest_form_eV": {"r²SCAN": 0.51}}], "main_hops": [{"hop": 1, "between_forms": ["A", "A"], "atoms_that_move_A": [["Sn", 2.15]], "Sn_at_the_top": {"neighbours_A": {"Ni": [2.3, 2.3]}, "next_atom_beyond_those_A": 3.03, "Voronoi_volume_A3": 19.0, "Bader_charge_e": 0.74}, "top_over_its_two_ends_eV": {"r²SCAN": [0.83, 0.83]}, "top_over_the_lowest_form_eV": {"r²SCAN": 0.83}}, {"hop": 2, "between_forms": ["A", "B"], "atoms_that_move_A": [["Si", 2.52]], "Si_at_the_top": {"neighbours_A": {"Ni": [2.14, 2.15]}, "next_atom_beyond_those_A": 2.76, "Voronoi_volume_A3": 17.5, "Bader_charge_e": 0.61}, "top_over_its_two_ends_eV": {"r²SCAN": [1.49, 0.98]}, "top_over_the_lowest_form_eV": {"r²SCAN": 1.49}}], "lowest_route_in_any_direction": {"hops_in_a_repeat": 6, "repeat_A": 3.8, "highest_hop": 2, "migration_barrier_eV": {"r²SCAN": 1.49, "PBEsol": 1.35, "RPBE": 1.29}}}], "at_the_boundary": [{"defect": "Sn in place of Si, with one Si vacancy", "searched": {"PET-MAD": {"starts": 657, "forms": 413, "paths": 774}, "r²SCAN": {"forms": 56, "paths": 34, "further_tops_looked_at": 35}}, "forms": [{"form": "A", "Sn": {"height_A": 2.43, "neighbours_A": {"Ni": [2.52, 2.55, 2.63, 2.83], "Si": [2.84, 2.84, 3.05]}, "next_atom_beyond_those_A": 3.17, "Voronoi_volume_A3": 21.4, "from_the_nearest_Si_site_A": 0.43, "Bader_charge_e": 0.59}, "emptiest_Si_site_before_it_was_emptied": {"height_A": 2.63, "neighbours_A": {"Ni": [2.38, 2.39, 2.42, 2.43], "Si": [2.63, 2.71, 2.72, 2.76, 2.83]}, "next_atom_beyond_those_A": 3.25, "Voronoi_volume_A3": 15.8}, "nearest_atom_to_that_site_now_A": 2.26, "Sn_to_that_A": 2.26, "over_the_lowest_form_eV": {"r²SCAN": 0.0}}, {"form": "B", "Sn": {"height_A": 2.42, "neighbours_A": {"Ni": [2.49, 2.55, 2.6, 2.86], "Si": [2.84, 2.84, 3.07]}, "next_atom_beyond_those_A": 3.19, "Voronoi_volume_A3": 21.5, "from_the_nearest_Si_site_A": 0.47, "Bader_charge_e": 0.6}, "emptiest_Si_site_before_it_was_emptied": {"height_A": 2.64, "neighbours_A": {"Ni": [2.4, 2.41, 2.43, 2.45], "Si": [2.63, 2.71, 2.72, 2.76, 2.83]}, "next_atom_beyond_those_A": 3.21, "Voronoi_volume_A3": 16.0}, "nearest_atom_to_that_site_now_A": 2.23, "Sn_to_that_A": 2.23, "over_the_lowest_form_eV": {"r²SCAN": 0.05}}, {"form": "C", "Sn": {"height_A": 1.0, "neighbours_A": {"Ni": [2.43, 2.52, 2.57, 2.65], "Si": [2.81, 2.86, 3.06]}, "next_atom_beyond_those_A": 3.16, "Voronoi_volume_A3": 20.7, "from_the_nearest_Si_site_A": 0.35, "Bader_charge_e": 0.55}, "emptiest_Si_site_before_it_was_emptied": {"height_A": 1.16, "neighbours_A": {"Ni": [2.29, 2.35, 2.35], "Si": [2.47, 2.52, 2.66, 2.71]}, "next_atom_beyond_those_A": 2.92, "Voronoi_volume_A3": 16.0}, "nearest_atom_to_that_site_now_A": 2.21, "Sn_to_that_A": 2.21, "over_the_lowest_form_eV": {"r²SCAN": 0.06}}, {"form": "D", "Sn": {"height_A": 0.63, "neighbours_A": {"Ni": [2.48, 2.49, 2.73, 2.8], "Si": [2.65, 2.7, 2.95, 2.95, 3.14, 3.16]}, "next_atom_beyond_those_A": 3.5, "Voronoi_volume_A3": 18.5, "from_the_nearest_Si_site_A": 0.31, "Bader_charge_e": 0.54}, "emptiest_Si_site_before_it_was_emptied": {"height_A": 0.2, "neighbours_A": {"Ni": [2.25, 2.37, 2.49, 2.56, 2.9], "Si": [2.37, 2.52, 2.63, 2.65]}, "next_atom_beyond_those_A": 3.51, "Voronoi_volume_A3": 14.0}, "nearest_atom_to_that_site_now_A": 2.12, "Sn_to_that_A": 3.53, "host_atoms_well_off_their_sites": 1, "over_the_lowest_form_eV": {"r²SCAN": 0.63}}, {"form": "E", "Sn": {"height_A": 0.75, "neighbours_A": {"Ni": [2.58, 2.59, 2.63, 2.68], "Si": [2.59, 2.75, 2.96, 3.11]}, "next_atom_beyond_those_A": 3.47, "Voronoi_volume_A3": 20.5, "from_the_nearest_Si_site_A": 0.45, "Bader_charge_e": 0.47}, "emptiest_Si_site_before_it_was_emptied": {"height_A": 1.84, "neighbours_A": {"Ni": [2.33, 2.33, 2.34], "Si": [2.38, 2.61, 2.62, 2.69, 2.78]}, "next_atom_beyond_those_A": 3.02, "Voronoi_volume_A3": 15.1}, "nearest_atom_to_that_site_now_A": 2.35, "Sn_to_that_A": 2.74, "host_atoms_well_off_their_sites": 2, "over_the_lowest_form_eV": {"r²SCAN": 0.7}}, {"form": "F", "Sn": {"height_A": 1.55, "neighbours_A": {"Ni": [2.51, 2.54, 2.59], "Si": [2.57, 2.75, 2.77, 2.9, 2.94, 3.13]}, "next_atom_beyond_those_A": 3.45, "Voronoi_volume_A3": 17.9, "from_the_nearest_Si_site_A": 0.38, "Bader_charge_e": 0.5}, "emptiest_Si_site_before_it_was_emptied": {"height_A": 0.88, "neighbours_A": {"Ni": [2.35, 2.38, 2.38, 2.45], "Si": [2.37, 2.52, 2.75, 2.89, 3.02]}, "next_atom_beyond_those_A": 3.46, "Voronoi_volume_A3": 14.8}, "nearest_atom_to_that_site_now_A": 1.69, "Sn_to_that_A": 2.75, "host_atoms_well_off_their_sites": 2, "over_the_lowest_form_eV": {"r²SCAN": 1.28}}, {"form": "G", "Sn": {"height_A": 0.07, "neighbours_A": {"Ni": [2.43, 2.58, 2.59, 2.93], "Si": [2.48, 2.68, 2.79, 2.81]}, "next_atom_beyond_those_A": 3.38, "Voronoi_volume_A3": 17.7, "from_the_nearest_Si_site_A": 0.16, "Bader_charge_e": 0.42}, "emptiest_Si_site_before_it_was_emptied": {"height_A": 0.88, "neighbours_A": {"Ni": [2.35, 2.38, 2.38, 2.45], "Si": [2.37, 2.52, 2.75, 2.89, 3.02]}, "next_atom_beyond_those_A": 3.46, "Voronoi_volume_A3": 14.8}, "nearest_atom_to_that_site_now_A": 1.7, "Sn_to_that_A": 3.72, "host_atoms_well_off_their_sites": 2, "over_the_lowest_form_eV": {"r²SCAN": 1.36}}, {"form": "H", "Sn": {"height_A": 1.29, "neighbours_A": {"Ni": [2.52, 2.62, 2.82], "Si": [2.8, 2.82, 2.88, 3.1, 3.12, 3.12]}, "next_atom_beyond_those_A": 3.34, "Voronoi_volume_A3": 21.6, "from_the_nearest_Si_site_A": 0.74, "Bader_charge_e": 0.55}, "emptiest_Si_site_before_it_was_emptied": {"height_A": 0.88, "neighbours_A": {"Ni": [2.35, 2.38, 2.38, 2.45], "Si": [2.37, 2.52, 2.75, 2.89, 3.02]}, "next_atom_beyond_those_A": 3.46, "Voronoi_volume_A3": 14.8}, "nearest_atom_to_that_site_now_A": 2.37, "Sn_to_that_A": 2.45, "host_atoms_well_off_their_sites": 2, "over_the_lowest_form_eV": {"r²SCAN": 1.54}}], "main_hops": [{"hop": 1, "between_forms": ["E", "H"], "atoms_that_move_A": [["Sn", 2.12]], "Sn_at_the_top": {"height_A": 1.29, "neighbours_A": {"Ni": [2.52, 2.62, 2.82], "Si": [2.8, 2.82, 2.88, 3.1, 3.12, 3.12]}, "next_atom_beyond_those_A": 3.34, "Voronoi_volume_A3": 21.6, "Bader_charge_e": 0.55}, "top": "Its higher end, as no barrier was found between the two.", "top_over_its_two_ends_eV": {"r²SCAN": [0.84, 0.0]}, "top_over_the_lowest_form_eV": {"r²SCAN": 1.54}}, {"hop": 2, "between_forms": ["E", "one that isn't listed"], "atoms_that_move_A": [["Si", 2.5]], "Si_at_the_top": {"height_A": 1.97, "neighbours_A": {"Ni": [2.12, 2.14]}, "next_atom_beyond_those_A": 2.71, "Voronoi_volume_A3": 19.3, "Bader_charge_e": 0.64}, "top_over_the_lowest_form_eV": {"r²SCAN": 1.56}}, {"hop": 3, "between_forms": ["one that isn't listed", "one that isn't listed"], "atoms_that_move_A": [["Si", 2.1]], "Si_at_the_top": {"height_A": 0.73, "neighbours_A": {"Si": [2.4, 2.45, 2.58], "Ni": [2.55, 2.81, 2.92]}, "next_atom_beyond_those_A": 3.14, "Voronoi_volume_A3": 18.4, "Bader_charge_e": 0.14}, "top_over_the_lowest_form_eV": {"r²SCAN": 1.6}}, {"hop": 4, "between_forms": ["F", "H"], "atoms_that_move_A": [["Si", 1.86]], "Si_at_the_top": {"height_A": 0.19, "neighbours_A": {"Ni": [2.2], "Si": [2.31], "Sn": [2.53]}, "next_atom_beyond_those_A": 2.82, "Voronoi_volume_A3": 19.0, "Bader_charge_e": 0.24}, "top_over_its_two_ends_eV": {"r²SCAN": [0.34, 0.09]}, "top_over_the_lowest_form_eV": {"r²SCAN": 1.62}}, {"hop": 5, "between_forms": ["one that isn't listed", "one that isn't listed"], "atoms_that_move_A": [["Si", 3.11]], "Si_at_the_top": {"height_A": 1.53, "neighbours_A": {"Ni": [2.14, 2.16]}, "next_atom_beyond_those_A": 2.57, "Voronoi_volume_A3": 18.4, "Bader_charge_e": 0.56}, "top_over_the_lowest_form_eV": {"r²SCAN": 1.85}}, {"hop": 6, "between_forms": ["G", "D"], "atoms_that_move_A": [["Sn", 3.64], ["Si", 1.28]], "Sn_at_the_top": {"height_A": 0.44, "neighbours_A": {"Ni": [2.42, 2.47, 2.7, 2.82], "Si": [2.57, 2.73, 2.78, 2.98, 3.01, 3.04]}, "next_atom_beyond_those_A": 3.33, "Voronoi_volume_A3": 17.0, "Bader_charge_e": 0.54}, "top_over_its_two_ends_eV": {"r²SCAN": [0.56, 1.29]}, "top_over_the_lowest_form_eV": {"r²SCAN": 1.92}}], "lowest_route_along_[001]": {"hops_in_a_repeat": 22, "repeat_A": {"[001]": 5.39, "[1-30]": 0.0}, "highest_hop": 4, "migration_barrier_eV": {"r²SCAN": 1.62, "PBEsol": 1.51, "RPBE": 1.45}}, "lowest_route_along_[1-30]": {"hops_in_a_repeat": 33, "repeat_A": {"[001]": 0.0, "[1-30]": 8.52}, "highest_hop": 6, "migration_barrier_eV": {"r²SCAN": 1.92, "PBEsol": 1.64, "RPBE": 1.71}}}], "result": {"in the perfect crystal": {"migration_barrier_eV": {"r²SCAN": 1.49, "PBEsol": 1.35, "RPBE": 1.29}}, "along [001]": {"migration_barrier_eV": {"r²SCAN": 1.62, "PBEsol": 1.51, "RPBE": 1.45}}, "along [1-30]": {"migration_barrier_eV": {"r²SCAN": 1.92, "PBEsol": 1.64, "RPBE": 1.71}}, "easiest_direction_less_the_perfect_crystal_eV": {"r²SCAN": 0.13, "PBEsol": 0.16, "RPBE": 0.16}, "with_the_segregation_energy_counted": {"about": "That difference plus the segregation energy is the change in the activation energy of the flux that this defect carries, while it's dilute and in equilibrium with the perfect crystal. A strongly bound one soon fills its sites, and then gains less. Another defect may carry more."}, "log10_rates": {"about": "The common logarithm of (kT/h) exp(−E/kT), per second, with that migration barrier as E. The prefactor is assumed, and entropies and correlation are left out, so it may be off by a few powers of ten. It's for a defect that is already there.", "at_100_C": {"easiest direction": {"r²SCAN": -9.0, "PBEsol": -7.5, "RPBE": -6.7, "spread": 2.3}, "perfect crystal": {"r²SCAN": -7.2, "PBEsol": -5.3, "RPBE": -4.5, "spread": 2.7}}, "at_400_C": {"easiest direction": {"r²SCAN": 1.0, "PBEsol": 1.8, "RPBE": 2.3, "spread": 1.3}, "perfect crystal": {"r²SCAN": 2.0, "PBEsol": 3.0, "RPBE": 3.5, "spread": 1.5}}}}, "structures": {"of": "Sn in place of Si, with one Si vacancy, at the boundary, relaxed in r²SCAN", "cell_A": [[5.3861, 8.5162, 0.0], [-5.3861, 8.5162, 0.0], [0.0, 0.0, 24.5604]], "boundary_at_z_A": 12.28, "symbols": "Ni Ni Ni Ni Ni Ni Ni Ni Ni Ni Si Si Si Si Si Si Si Si Si Si Si Si Si Si Si Si Ni Ni Ni Ni Ni Ni Ni Ni Ni Ni Ni Ni Ni Ni Ni Ni Ni Ni Ni Ni Ni Ni Ni Ni Ni Ni Ni Ni Ni Ni Ni Ni Ni Ni Ni Ni Ni Ni Ni Ni Ni Ni Ni Ni Ni Ni Si Si Si Si Si Si Si Si Si Si Si Si Si Si Si Si Si Si Si Si Si Si Si Si Si Si Si Si Si Si Si Si Si Si Si Si Si Si Si Si Si Si Si Si Si Si Si Si Si Si Si Si Si Si Si Si Si Si Si Si Si Si Si Si Si Si Si Si Si Si Si Si Si Si Si Si Si Si Si Si Si Si Si Si Si Si Si Si Si Si Si Si Si Si Sn", "lowest_form_A": [[2.83, 5.17, 0.98], [0.07, 2.16, 1.95], [5.24, 6.17, 22.59], [2.83, 0.36, 23.68], [1.24, 7.05, 24.38], [2.83, 13.69, 0.98], [0.07, 10.68, 1.95], [5.24, 14.68, 22.59], [2.83, 8.87, 23.68], [1.24, 15.56, 24.38], [1.49, 0.48, 1.1], [3.96, 0.62, 1.16], [1.39, 1.93, 22.72], [4.0, 2.03, 22.74], [3.91, 4.52, 23.6], [1.41, 4.79, 23.68], [4.14, 7.03, 24.36], [0.13, 2.95, 24.47], [1.49, 9.0, 1.1], [3.96, 9.14, 1.16], [1.39, 10.44, 22.72], [4.0, 10.54, 22.74], [3.91, 13.04, 23.6], [1.41, 13.3, 23.68], [4.14, 15.54, 24.36], [0.13, 11.46, 24.47], [2.78, 8.31, 3.02], [0.08, 5.71, 3.65], [2.78, 3.2, 4.5], [0.11, 0.6, 5.42], [2.76, 6.54, 6.25], [0.09, 4.0, 6.98], [2.81, 1.42, 7.92], [0.05, 7.36, 8.78], [2.79, 4.8, 9.53], [0.11, 2.32, 10.27], [2.58, 8.12, 11.41], [4.27, 1.38, 12.06], [2.58, 3.07, 12.94], [5.37, 6.42, 14.22], [2.61, 0.24, 15.3], [5.33, 2.76, 15.93], [2.64, 5.41, 16.95], [5.33, 7.92, 17.75], [2.64, 1.98, 18.55], [5.33, 4.49, 19.3], [2.58, 7.11, 20.24], [5.34, 1.13, 21.06], [2.61, 3.7, 21.84], [2.78, 16.82, 3.02], [0.09, 14.23, 3.64], [2.78, 11.71, 4.5], [0.1, 9.12, 5.43], [2.76, 15.06, 6.26], [0.09, 12.52, 6.98], [2.81, 9.92, 7.9], [0.05, 15.88, 8.77], [2.79, 13.31, 9.55], [0.19, 10.84, 10.27], [2.58, 16.66, 11.38], [4.12, 9.99, 12.09], [2.56, 11.85, 13.23], [5.23, 14.95, 14.24], [2.62, 8.72, 15.29], [5.26, 11.24, 15.96], [2.61, 13.84, 16.8], [5.27, 16.43, 17.73], [2.62, 10.47, 18.55], [5.29, 13.02, 19.29], [2.59, 15.6, 20.21], [5.35, 9.65, 21.05], [2.62, 12.21, 21.85], [1.44, 6.64, 2.03], [4.09, 6.66, 2.14], [4.1, 3.99, 2.63], [1.47, 3.99, 2.64], [1.42, 1.49, 3.68], [4.14, 1.5, 3.72], [1.41, 7.41, 4.58], [4.15, 7.43, 4.62], [1.44, 4.86, 5.31], [4.12, 4.87, 5.31], [4.12, 2.31, 6.2], [1.47, 2.3, 6.2], [4.13, 8.24, 7.1], [1.42, 8.24, 7.11], [4.13, 5.67, 7.89], [1.41, 5.68, 7.9], [1.44, 3.13, 8.68], [4.15, 3.14, 8.7], [1.43, 0.56, 9.59], [4.1, 0.58, 9.79], [4.01, 6.55, 10.44], [1.39, 6.45, 10.47], [1.45, 3.96, 11.24], [4.04, 3.71, 11.32], [1.18, 1.44, 12.06], [5.32, 5.58, 12.19], [3.92, 8.05, 13.39], [1.43, 7.84, 13.46], [3.99, 1.82, 14.26], [1.33, 1.95, 14.43], [4.0, 7.07, 16.01], [1.25, 6.96, 15.98], [3.98, 1.12, 16.86], [1.25, 1.11, 16.9], [3.96, 3.66, 17.59], [1.27, 3.68, 17.55], [1.25, 6.23, 18.52], [3.97, 6.23, 18.55], [1.29, 0.27, 19.4], [3.96, 0.27, 19.4], [1.27, 2.85, 20.17], [3.99, 2.83, 20.19], [3.94, 5.36, 20.97], [1.25, 5.36, 20.99], [3.98, 7.96, 21.89], [1.31, 7.91, 22.09], [1.44, 15.16, 2.03], [4.09, 15.18, 2.14], [4.09, 12.5, 2.63], [1.47, 12.51, 2.63], [1.41, 10.01, 3.69], [4.14, 10.01, 3.71], [1.41, 15.92, 4.58], [4.14, 15.94, 4.62], [1.44, 13.38, 5.31], [4.12, 13.38, 5.32], [4.12, 10.82, 6.19], [1.46, 10.82, 6.2], [4.13, 16.76, 7.12], [1.43, 16.77, 7.11], [4.13, 14.18, 7.9], [1.41, 14.19, 7.91], [1.47, 11.65, 8.66], [4.12, 11.66, 8.68], [1.44, 9.05, 9.59], [4.07, 9.09, 9.79], [4.02, 15.06, 10.48], [1.41, 14.99, 10.44], [1.48, 12.49, 11.29], [4.0, 12.26, 11.38], [1.3, 9.98, 12.06], [5.3, 14.04, 12.26], [3.9, 16.54, 13.35], [1.43, 16.47, 13.45], [3.96, 10.41, 14.31], [1.32, 10.37, 14.41], [1.33, 13.05, 14.91], [3.99, 13.05, 14.93], [3.96, 15.56, 15.99], [1.26, 15.55, 16.0], [3.97, 9.6, 16.88], [1.25, 9.57, 16.89], [3.96, 12.16, 17.59], [1.27, 12.16, 17.59], [1.28, 14.71, 18.49], [3.94, 14.71, 18.48], [1.26, 8.77, 19.39], [3.97, 8.78, 19.4], [1.27, 11.34, 20.2], [3.98, 11.34, 20.19], [3.94, 13.88, 20.97], [1.26, 13.87, 21.0], [3.97, 16.46, 21.88], [1.31, 16.43, 22.08], [3.55, 4.59, 14.71]], "top_of_the_easiest_route_A": [[2.83, 5.17, 0.98], [0.07, 2.16, 1.95], [5.24, 6.17, 22.59], [2.83, 0.36, 23.68], [1.24, 7.05, 24.38], [2.83, 13.69, 0.98], [0.07, 10.68, 1.95], [5.24, 14.68, 22.59], [2.83, 8.87, 23.68], [1.24, 15.56, 24.38], [1.49, 0.48, 1.1], [3.96, 0.62, 1.16], [1.39, 1.93, 22.72], [4.0, 2.03, 22.74], [3.91, 4.52, 23.6], [1.41, 4.79, 23.68], [4.14, 7.03, 24.36], [0.13, 2.95, 24.47], [1.49, 9.0, 1.1], [3.96, 9.14, 1.16], [1.39, 10.44, 22.72], [4.0, 10.54, 22.74], [3.91, 13.04, 23.6], [1.41, 13.3, 23.68], [4.14, 15.54, 24.36], [0.13, 11.46, 24.47], [2.77, 8.31, 3.0], [0.08, 5.71, 3.65], [2.78, 3.2, 4.51], [0.1, 0.6, 5.43], [2.76, 6.57, 6.22], [0.05, 3.99, 6.98], [2.76, 1.42, 7.91], [0.03, 7.43, 8.75], [2.62, 4.83, 9.4], [0.15, 2.29, 10.42], [2.6, 8.26, 11.47], [4.15, 1.39, 12.08], [2.63, 3.44, 13.35], [5.34, 6.25, 14.34], [2.56, 0.24, 15.23], [5.34, 2.76, 15.95], [2.62, 5.32, 16.81], [5.31, 7.92, 17.73], [2.64, 1.96, 18.53], [5.31, 4.51, 19.27], [2.58, 7.1, 20.21], [5.35, 1.13, 21.05], [2.62, 3.7, 21.83], [2.78, 16.82, 3.02], [0.09, 14.23, 3.64], [2.77, 11.71, 4.48], [0.09, 9.13, 5.43], [2.77, 15.05, 6.25], [0.09, 12.52, 6.98], [2.83, 9.93, 7.91], [0.1, 15.86, 8.75], [2.84, 13.29, 9.56], [0.19, 10.84, 10.26], [2.63, 16.61, 11.39], [5.14, 9.56, 12.63], [2.64, 11.89, 13.31], [5.33, 14.9, 14.24], [2.65, 8.71, 15.34], [5.32, 11.36, 15.96], [2.63, 13.85, 16.81], [5.28, 16.41, 17.7], [2.64, 10.49, 18.55], [5.32, 13.02, 19.3], [2.59, 15.61, 20.22], [5.35, 9.65, 21.06], [2.61, 12.22, 21.84], [1.43, 6.64, 2.03], [4.09, 6.66, 2.14], [4.09, 3.99, 2.63], [1.47, 3.99, 2.64], [1.42, 1.49, 3.69], [4.14, 1.5, 3.72], [1.4, 7.42, 4.56], [4.15, 7.43, 4.6], [1.43, 4.86, 5.32], [4.12, 4.87, 5.32], [4.1, 2.31, 6.24], [1.44, 2.31, 6.2], [4.14, 8.23, 7.12], [1.44, 8.27, 7.1], [4.11, 5.66, 7.87], [1.35, 5.72, 7.83], [1.39, 3.11, 8.7], [4.1, 3.18, 8.77], [1.42, 0.53, 9.61], [4.08, 0.65, 9.78], [1.35, 6.56, 10.43], [1.62, 4.05, 11.29], [1.83, 1.73, 11.91], [5.33, 5.09, 12.47], [3.9, 7.9, 13.49], [1.43, 7.96, 13.48], [3.97, 1.89, 14.28], [1.2, 1.89, 14.3], [1.31, 4.55, 14.93], [3.95, 4.47, 14.99], [4.0, 7.01, 16.01], [1.26, 7.02, 16.01], [3.97, 1.09, 16.83], [1.24, 1.11, 16.86], [3.97, 3.64, 17.6], [1.29, 3.65, 17.62], [1.27, 6.21, 18.5], [3.94, 6.22, 18.5], [1.28, 0.26, 19.39], [3.96, 0.26, 19.39], [1.28, 2.83, 20.19], [3.99, 2.83, 20.19], [3.94, 5.37, 20.97], [1.26, 5.36, 21.0], [3.97, 7.95, 21.88], [1.31, 7.91, 22.09], [1.44, 15.16, 2.03], [4.09, 15.18, 2.14], [4.09, 12.5, 2.63], [1.47, 12.51, 2.63], [1.4, 10.01, 3.68], [4.14, 10.01, 3.71], [1.41, 15.92, 4.58], [4.15, 15.94, 4.62], [1.43, 13.37, 5.31], [4.1, 13.37, 5.31], [4.11, 10.82, 6.19], [1.46, 10.82, 6.2], [4.1, 16.79, 7.09], [1.43, 16.75, 7.1], [4.13, 14.2, 7.91], [1.43, 14.17, 7.92], [1.46, 11.66, 8.68], [4.17, 11.62, 8.77], [1.47, 9.09, 9.61], [4.12, 9.1, 9.78], [4.04, 15.08, 10.42], [1.47, 14.93, 10.51], [1.54, 12.41, 11.3], [4.06, 12.24, 11.46], [1.11, 9.99, 12.11], [5.35, 14.11, 12.19], [3.86, 16.54, 13.38], [1.28, 16.41, 13.35], [3.97, 10.38, 14.35], [1.37, 10.38, 14.43], [1.34, 13.01, 15.0], [3.95, 13.06, 14.93], [3.95, 15.58, 15.94], [1.27, 15.56, 16.01], [4.01, 9.65, 16.88], [1.26, 9.59, 16.92], [3.97, 12.18, 17.62], [1.29, 12.16, 17.61], [1.28, 14.74, 18.5], [3.94, 14.72, 18.51], [1.27, 8.78, 19.38], [3.97, 8.78, 19.4], [1.27, 11.36, 20.2], [3.99, 11.35, 20.2], [3.94, 13.88, 20.98], [1.25, 13.88, 21.0], [3.98, 16.47, 21.88], [1.31, 16.43, 22.09], [4.07, 6.36, 10.69]]}, "notes_on_the_results": {"doubts": ["For Sn in place of Si, with one Si vacancy, at the boundary: its route along [1-30] passes a form with an atom on another element's site, and such routes weren't sought systematically."]}, "run_times": ["search for forms and paths on the learned potential PET-MAD (167 atoms): 9,115 s on 16 vCPUs (Intel Xeon).", "r²SCAN relaxations of forms, paths and saddles in the DFT code, 25 runs (167 atoms): 14 to 152 s each on one H100.", "force constants on the learned potential PET-MAD, from which DFT's optimiser starts, 21 runs (167 atoms): 63 to 582 s each on 8 vCPUs (AMD EPYC, Intel Xeon).", "search for forms and paths on the learned potential PET-MAD, 15 runs (95 to 167 atoms): 3 to 627 s each on 8 vCPUs (AMD EPYC, Intel Xeon).", "r²SCAN single point, with a search for lower electronic states, in the DFT code, 13 runs (167 atoms): 33 to 50 s each on one H100.", "PBEsol stresses of the perfect crystal, for its lattice, in the DFT code (3 atoms): 6 s on 16 vCPUs (AMD EPYC).", "PBEsol single point, with a search for lower electronic states, in the DFT code, 5 runs (167 atoms): 19 to 25 s each on one H100.", "RPBE stresses of the perfect crystal, for its lattice, in the DFT code (3 atoms): 6 s on 16 vCPUs (AMD EPYC).", "RPBE single point, with a search for lower electronic states, in the DFT code, 5 runs (167 atoms): 20 to 45 s each on one H100.", "r²SCAN single point, with a search for lower electronic states, in the DFT code (168 atoms): 42 s on one H200.", "PBEsol single point, with a search for lower electronic states, in the DFT code (168 atoms): 24 s on one H200.", "RPBE single point, with a search for lower electronic states, in the DFT code (168 atoms): 18 s on one H200.", "r²SCAN relaxations of forms, paths and saddles in the DFT code, 3 runs (95 atoms): 199 to 477 s each on 8 vCPUs (AMD EPYC 9755).", "r²SCAN single point, with a search for lower electronic states, in the DFT code, 5 runs (95 to 96 atoms): 458 to 610 s each on 8 vCPUs (AMD EPYC, AMD EPYC 9755).", "PBEsol single point, with a search for lower electronic states, in the DFT code, 3 runs (95 to 96 atoms): 201 to 218 s each on 8 vCPUs (AMD EPYC, AMD EPYC 9755).", "RPBE single point, with a search for lower electronic states, in the DFT code, 3 runs (95 to 96 atoms): 197 to 245 s each on 8 vCPUs (AMD EPYC, AMD EPYC 9755)."]}